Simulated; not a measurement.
{"formula": "C13H6CrO5", "space_group": "P-1", "property": "electric field gradients and quadrupole couplings", "method": {"name": "r²SCAN+rVV10", "program": "dft", "known_error": "In our tests on 74 crystals, 83 quadrupole couplings of various elements lay typically 10% from the measured ones, and within 25% four times in five, though small ones can be far off."}, "notes": ["The gradients are for atoms at rest. Vzz is the tensor's principal value of largest size. A coupling is the size of eQVzz/h, for the isotope's tabulated quadrupole moment Q (Stone, IAEA, INDC(NDS)-0833, 2021). A site's number counts its element's sites in the structure's order.", "Our tests had no ²H. Where water or a CH₃, NH₃ or NH₄ group turns, a measured coupling is an average, and can be far smaller."], "caution": "Some of these results are doubtful; see the notes after them.", "values": {"sites": {"Cr": {"Vzz_1e21_V_per_m2": 2.5, "asymmetry": 0.17, "isotope": "53Cr", "quadrupole_coupling_size_MHz": 9.06, "highest_NQR_line_MHz": 4.55}, "H1": {"Vzz_1e21_V_per_m2": 2.76, "asymmetry": 0.03, "isotope": "2H", "quadrupole_coupling_size_MHz": 0.191, "highest_NQR_line_MHz": 0.145}, "H2": {"Vzz_1e21_V_per_m2": 2.86, "asymmetry": 0.04, "isotope": "2H", "quadrupole_coupling_size_MHz": 0.198, "highest_NQR_line_MHz": 0.15}, "H3": {"Vzz_1e21_V_per_m2": 2.86, "asymmetry": 0.05, "isotope": "2H", "quadrupole_coupling_size_MHz": 0.198, "highest_NQR_line_MHz": 0.151}, "H4": {"Vzz_1e21_V_per_m2": 2.87, "asymmetry": 0.04, "isotope": "2H", "quadrupole_coupling_size_MHz": 0.198, "highest_NQR_line_MHz": 0.151}, "H5": {"Vzz_1e21_V_per_m2": 2.65, "asymmetry": 0.04, "isotope": "2H", "quadrupole_coupling_size_MHz": 0.183, "highest_NQR_line_MHz": 0.139}, "H6": {"Vzz_1e21_V_per_m2": 2.82, "asymmetry": 0.04, "isotope": "2H", "quadrupole_coupling_size_MHz": 0.195, "highest_NQR_line_MHz": 0.148}, "C1": {"Vzz_1e21_V_per_m2": -6.54, "asymmetry": 0.02}, "C2": {"Vzz_1e21_V_per_m2": 3.56, "asymmetry": 0.32}, "C3": {"Vzz_1e21_V_per_m2": 3.01, "asymmetry": 0.28}, "C4": {"Vzz_1e21_V_per_m2": 2.46, "asymmetry": 0.05}, "C5": {"Vzz_1e21_V_per_m2": 2.34, "asymmetry": 0.1}, "C6": {"Vzz_1e21_V_per_m2": 3.16, "asymmetry": 0.23}, "C7": {"Vzz_1e21_V_per_m2": 3.38, "asymmetry": 0.18}, "C8": {"Vzz_1e21_V_per_m2": -6.45, "asymmetry": 0.03}, "C9": {"Vzz_1e21_V_per_m2": 4.4, "asymmetry": 0.2}, "C10": {"Vzz_1e21_V_per_m2": -6.31, "asymmetry": 0.05}, "C11": {"Vzz_1e21_V_per_m2": 4.31, "asymmetry": 0.19}, "C12": {"Vzz_1e21_V_per_m2": 3.71, "asymmetry": 0.43}, "C13": {"Vzz_1e21_V_per_m2": 3.97, "asymmetry": 0.39}, "O1": {"Vzz_1e21_V_per_m2": -0.77, "asymmetry": 0.38, "Vzz_axis": "towards a neighbouring C", "isotope": "17O", "quadrupole_coupling_size_MHz": 0.479, "highest_NQR_line_MHz": 0.14}, "O2": {"Vzz_1e21_V_per_m2": -18.5, "asymmetry": 0.31, "Vzz_axis": "at 89° to its shortest bond (to C)", "isotope": "17O", "quadrupole_coupling_size_MHz": 11.4, "highest_NQR_line_MHz": 3.37}, "O3": {"Vzz_1e21_V_per_m2": -18.6, "asymmetry": 0.31, "Vzz_axis": "at 89° to its shortest bond (to C)", "isotope": "17O", "quadrupole_coupling_size_MHz": 11.5, "highest_NQR_line_MHz": 3.4}, "O4": {"Vzz_1e21_V_per_m2": 0.78, "asymmetry": 0.11, "Vzz_axis": "at 86° to its shortest bond (to C)", "isotope": "17O", "quadrupole_coupling_size_MHz": 0.483, "highest_NQR_line_MHz": 0.145}, "O5": {"Vzz_1e21_V_per_m2": 0.67, "asymmetry": 0.83, "Vzz_axis": "at 71° to its shortest bond (to C)", "isotope": "17O", "quadrupole_coupling_size_MHz": 0.416, "highest_NQR_line_MHz": 0.113}}}, "structure": {"cell": {"a": 6.978, "b": 7.518, "c": 10.754, "alpha": 86.71, "beta": 71.78, "gamma": 86.73}, "sites": [["Cr", "2i", 0.0687, 0.3875, 0.2324], ["H", "2i", 0.0574, 0.8838, 0.9208], ["H", "2i", 0.0694, 0.7005, 0.4794], ["H", "2i", 0.337, 0.6862, 0.7928], ["H", "2i", 0.3476, 0.5961, 0.5708], ["H", "2i", 0.4594, 0.0634, 0.6309], ["H", "2i", 0.4537, 0.16, 0.8486], ["C", "2i", 0.0474, 0.3892, 0.7836], ["C", "2i", 0.0631, 0.8466, 0.824], ["C", "2i", 0.073, 0.7429, 0.573], ["C", "2i", 0.0913, 0.1487, 0.352], ["C", "2i", 0.0954, 0.0947, 0.227], ["C", "2i", 0.222, 0.7374, 0.7508], ["C", "2i", 0.227, 0.6851, 0.6249], ["C", "2i", 0.233, 0.419, 0.0632], ["C", "2i", 0.2631, 0.1002, 0.403], ["C", "2i", 0.2611, 0.483, 0.2878], ["C", "2i", 0.2671, 0.9812, 0.1492], ["C", "2i", 0.423, 0.9795, 0.3262], ["C", "2i", 0.4258, 0.9269, 0.2083], ["O", "2i", 0.1223, 0.2516, 0.7954], ["O", "2i", 0.2688, 0.1603, 0.5053], ["O", "2i", 0.2729, 0.9298, 0.0419], ["O", "2i", 0.3356, 0.4397, 0.9566], ["O", "2i", 0.383, 0.5372, 0.3264]], "relaxed_in": "r²SCAN+rVV10", "starting_structure": "a measured one from the Crystallography Open Database"}, "ground_state": {"method": "r²SCAN+rVV10", "program": "dft", "energy_above_hull_meV_per_atom": 391, "magnetic_order": "none"}, "notes_on_the_results": {"notes": ["By Löwdin's projections, O2's p orbital along the axis of Vzz holds 1.86 electrons, and the two across it 1.42 each on average; O3's p orbital along the axis of Vzz holds 1.86 electrons, and the two across it 1.42 each on average; O4's p orbital along the axis of Vzz holds 1.50 electrons, and the two across it 1.54 each on average. These counts move charge from anions to cations, so they compare only between sites with like neighbours, and to about 0.03 electron. In our tests such counts followed large changes of a gradient, but not always those of about 10%.", "Where the asymmetry is near 1, Vzz's sign and axis say little.", "The remaining notes are on the crystal's structure and ground state.", "Its volume ends 7% smaller than in the measured structure from which it began. The calculation leaves out thermal and zero-point expansion.", "In our tests on crystals of molecules, so narrow a gap in r²SCAN+rVV10 was typically 25 to 40% narrower than HSE06's."]}, "run_times": {"this_property": ["r²SCAN+rVV10 single point with electric field gradients (50 atoms, 90 k-points): 36 s on 16 vCPUs (AMD EPYC).", "r²SCAN+rVV10 single point (50 atoms, 90 k-points): 38 s on 16 vCPUs (AMD EPYC).", "Together these used 20 vCPU-minutes."]}}